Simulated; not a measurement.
{"formula": "Sr2Sc2Sb2S", "space_group": "I4/mmm", "property": "a calculation that gave no result", "of": {"calculation": "magnetocrystalline anisotropy", "settings": {"functional": "r2SCAN", "self-consistent": false}}, "method": {"name": "magnetocrystalline anisotropy, for the crystal as relaxed in r²SCAN+rVV10", "program": "dft"}, "caution": "The crystal's structure or ground state is in some doubt; see the notes after the results.", "structure": {"cell": {"a": 4.851, "c": 16.807}, "sites": [["Sr", "4e", 0, 0, 0.1736], ["Sc", "4c", 0, 0.5, 0], ["Sb", "4e", 0, 0, 0.376], ["S", "2a", 0, 0, 0]], "relaxed_in": "r²SCAN+rVV10", "starting_structure": "a calculated one from the Alexandria database"}, "ground_state": {"method": "r²SCAN+rVV10", "program": "dft", "energy_above_hull_meV_per_atom": 96, "magnetic_order": "ferromagnetic"}, "notes_on_the_results": {"notes": ["The anisotropy is not settled, since the spins' response to spin–orbit coupling could not be solved.", "The remaining notes are on the crystal's structure and ground state.", "DFT often gives a metal weak moments that the real one lacks, so this one's may not be real."]}, "run_times": {"this_calculation": ["r²SCAN single point with force-theorem magnetic anisotropy, stopped by an error (7 atoms, 243 k-points, spin-polarised): 18 s on 16 vCPUs (AMD EPYC)."]}}